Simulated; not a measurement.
{"step": "CH3* → CH2* + H*", "covered_by": "CH3*, 8 in the cell, or 7.4 a nm²", "face": "RuAl(100)", "about": "Part of a network of reactions for the thermal atomic layer deposition of RuAl on itself. The slab was cut from the crystal at rev-vdW-DF2's lattice (a = 2.993 Å), and is 8.8 Å thick, with its lowest 57% of atoms held and Al outermost. In rev-vdW-DF2 it had the lowest surface energy of 8 endings of 5 low-index faces that aren't polar, each in its smallest cell, at chemical potentials midway between those of the film's equilibria with its two neighbouring solids. In rev-vdW-DF2's tests of this slab with Cl, CO and an adatom, a finer k-mesh than the energies' moved an energy of adsorption by up to 0.02 eV (0.9%), a wider cell (where the site was the same) by 0.02 eV (0.9%), and more held layers by 0.02 eV (1.2%), where the percentages are of those energies' mean size.", "method": "Plane-wave PAW DFT in our DFT code. rev-vdW-DF2 made the structures and vibrations, from starts that learned potentials proposed, and r²SCAN+rVV10, optB88-vdW and RPBE are single points on those structures. optB88-vdW is close kin to rev-vdW-DF2, so their agreement shows little. RPBE has no dispersion, so it binds large fragments too weakly, to the slab and to each other. A star marks what is adsorbed. Energies are electronic, with no zero-point energy unless they say so. PET-MAD ran with D3 dispersion. The slab is Al48Ru36, with its lowest 48 atoms held, in a cell of 1.07 nm² by 25 Å, with a dipole correction. Its k-mesh is 2×2 shifted for structures and 3×3 for energies, which are extrapolated from a Gaussian smearing of 0.2 eV. Each energy had a search for lower electronic states. rev-vdW-DF2's also tested for a magnet, and the other methods have spin only where it found one. In a bond or a structure the slab's atoms are marked (s) and the layer's (l), and z is from the slab's highest atom under the layer alone. Atoms count as bonded within 1.22 times the sum of their covalent radii plus 0.1 Å, and hollows of different stacking aren't told apart. Wavenumbers are with the slab held still, so by the reduced mass the stretch of a bond to one of its atoms is too low, by up to about half where that atom is much the lighter. The layer is held still too, so the stretch of a heavy atom's bond to one of its light atoms can be several times too low. The layer's copies are spectators, and whatever the equation names is added to them. Every structure has that same count, which stay whole on the slab but are arranged anew, and its energy is taken against the layer alone, as its own search arranged it, which needn't be the lowest way. What is added can squeeze the spectators into the rest of a small cell, which can cost more than on a wide face at this coverage. Only a metal atom that is added, bare or in a complex, may bond to spectators, and not if one of its ligands is their like. Any other bond to one counts as another species, and so as another step. Whether such a layer would form, or last at a process's temperature, isn't tested here. Each reactant and product is at its lowest found, in a cell of its own with the whole layer.", "the_layer_alone_in_rev-vdW-DF2": {"copies_by_their_bonds": {"C to 1 Al": 8}}, "search": "The learned potential PET-MAD began 18 scans and 40 guesses with the bonds half made, tried tops in 96 further arrangements of the spectators, and refined the lowest. DFT tried 3 of its lowest paths, and a lower one may exist. Moves between sites, of the spectators too, are taken to be faster than the step.", "known_errors": ["Against 15 barriers of small molecules on Ru, Rh, Ir and NiAl, derived from measurements (three are those of functionals that match molecular beams, one of them RPBE), the mean absolute error was 0.41 eV (46% of the mean size) in rev-vdW-DF2, 0.50 (55%) in r²SCAN+rVV10, 0.35 (39%) in optB88-vdW and 0.16 (18%) in RPBE. On average rev-vdW-DF2 put the 7 from the gas 0.56 eV (77%) too low, the 5 splittings on the surface 0.29 eV (31%) too low and the 3 recombinations 0.28 eV (22%) too high. In rev-vdW-DF2, 29 differences between them of over 0.2 eV (0.87 on average) were 58% off, and 86% had the right sign. So rev-vdW-DF2 missed our pass mark (0.2 eV and 25%, with differences under 50% off and 85% right in sign). RPBE met it. Trends between faces are barely tested. No measured case had a halogen, a precursor or a large ligand, or was on Mo or a silicide.", "That check is of clean faces. Among spectators only two values were checked, water's binding among O on Ru and CO's barrier to burning among O on Rh (with 0.44 of a layer, against the measured 0.5), and the mean absolute error was 0.18 eV (20% of the mean size) in rev-vdW-DF2, 0.33 (37%) in r²SCAN+rVV10, 0.18 (21%) in optB88-vdW and 0.27 (30%) in RPBE. These are too few for a pass.", "A lower arrangement may exist. A fragment that is no step's reactant has seldom had such a start.", "Of 161 random states and tops on covered faces, a search twice as long from another seed found one lower by over 0.1 eV for 29 (18%), by 1.12 eV at most, and only a higher one for 25. It found one for 1 of the 2 that had none.", "In 14 random cases with no spin in the narrower cells, VASP's r²SCAN+rVV10 gave the saddles' heights over their two ends within 0.008 eV of this program's on average (1.0% of their mean size), and 0.04 eV at worst."], "outcome": "The top is a saddle that was converged on DFT's forces, with a negative curvature along its mode. DFT relaxations from its two sides gave the structures before and after it. Those could stop at 0.05 eV/Å, so either may be a shelf and no true minimum.", "top_above_the_reactants_eV": {"covered": {"rev-vdW-DF2": 1.51, "r²SCAN+rVV10": 1.56, "optB88-vdW": 1.61, "RPBE": 1.58, "range": "0.10 eV, 6% of their mean size (0.10 eV without RPBE)"}, "clean": {"rev-vdW-DF2": 1.94, "r²SCAN+rVV10": 2.0, "optB88-vdW": 2.04, "RPBE": 2.09}}, "top_above_the_products_eV": {"covered": {"rev-vdW-DF2": 1.1, "r²SCAN+rVV10": 1.32, "optB88-vdW": 1.07, "RPBE": 0.98, "range": "0.34 eV, 30% of their mean size (0.25 eV without RPBE)"}, "clean": {"rev-vdW-DF2": 1.16, "r²SCAN+rVV10": 0.98, "optB88-vdW": 1.34, "RPBE": 1.26}}, "reaction_energy_eV": {"covered": {"rev-vdW-DF2": 0.42, "r²SCAN+rVV10": 0.24, "optB88-vdW": 0.53, "RPBE": 0.6, "range": "0.36 eV, 80% of their mean size (0.29 eV without RPBE)", "signs": "agree"}, "clean": {"rev-vdW-DF2": 0.78, "r²SCAN+rVV10": 1.02, "optB88-vdW": 0.7, "RPBE": 0.83}}, "rise_of_the_top_from_the_clean_face_eV": {"rev-vdW-DF2": 0.43, "r²SCAN+rVV10": 0.35, "optB88-vdW": 0.44, "RPBE": 0.85, "range": "0.50 eV, 97% of their mean size (0.09 eV without RPBE)", "signs": "agree"}, "rates": {"about": "By transition-state theory, at kT/h over the highest in free energy of the top and the two sides, with no tunnelling, diffusion or count of equivalent paths. Where two fragments meet, a constant is per site, and is to be multiplied by both coverages. The adsorbate's atoms vibrate harmonically on a rigid slab, with imaginary modes and those under 50 cm⁻¹ raised to that, which understates the entropy of what is loosely bound. They leave out the layer's own vibrations and the entropy of its arrangements.", "°C": [200, 300, 400], "forward": {"rev-vdW-DF2_zero_point_change_to_the_top_eV": -0.19, "rev-vdW-DF2_prefactor_over_the_top_at_300_°C_per_s": "5.5e+12", "log10_rate_constant_per_s": {"rev-vdW-DF2": [-1.4, 1.1, 2.9], "r²SCAN+rVV10": [-1.9, 0.7, 2.6], "optB88-vdW": [-2.4, 0.3, 2.2], "RPBE": [-2.1, 0.5, 2.4], "range": [1.0, 0.8, 0.7], "range_without_RPBE": [1.0, 0.8, 0.7]}}, "backward": {"rev-vdW-DF2_zero_point_change_to_the_top_eV": -0.06, "rev-vdW-DF2_prefactor_over_the_top_at_300_°C_per_s": "9.0e+12", "log10_rate_constant_per_s": {"rev-vdW-DF2": [1.9, 3.8, 5.2], "r²SCAN+rVV10": [-0.5, 1.8, 3.5], "optB88-vdW": [2.1, 4.0, 5.4], "RPBE": [3.1, 4.9, 6.1], "range": [3.6, 3.1, 2.6], "range_without_RPBE": [2.6, 2.2, 1.9]}}}, "in_rev-vdW-DF2": {"apart": {"CH3*": "C to 1 Al", "CH2*": "C to 2 Al and 1 Ru", "H*": "H to 1 Ru"}, "along_the_path": {"before": {"eV_against_the_top_on_the_structures_mesh": -1.5, "parting_C1–H2_Å": 1.1, "bonded": "C to 1 Al"}, "top": {"eV_against_the_top_on_the_structures_mesh": 0.0, "parting_C1–H2_Å": 1.5, "bonded": "C to 2 Al; H to 1 Al and 1 Ru"}, "after": {"eV_against_the_top_on_the_structures_mesh": -0.83, "parting_C1–H2_Å": 2.35, "bonded": "C to 2 Al; H to 1 Al and 1 Ru"}}, "at_the_top": {"bonds_to_the_slab_Å": {"C1–Al(s)": [2.0, 2.25], "H2–Al(s)": [1.83], "H2–Ru(s)": [1.88]}, "own_bonds_Å": {"C1–H3": 1.1, "C1–H4": 1.1}, "bader_charge_e": -1.13, "bader_charges_e": {"C1": -1.07, "H2": -0.15, "H3": 0.05, "H4": 0.05}, "work_function_eV": {"the_layer_alone": 5.18, "with_it": 5.21}, "wavenumbers_cm-1": "1284i 236 283 494 525 605 726 879 1190 1317 2938 3046", "to_the_nearest_spectators_Å": ["H4–H(l) 2.00", "H3–H(l) 2.04", "H3–H(l) 2.23"], "structure_Å": "C1 0.00 0.00 1.32; H2 -0.69 0.79 0.25; H3 -0.64 0.41 2.11; H4 1.01 -0.19 1.73; Al(s) 1.00 1.26 -0.26; Al(s) -0.59 -1.23 -0.15; Ru(s) -1.16 0.91 -1.57; H(l) 2.83 0.15 2.47; H(l) -2.58 -0.06 2.47; H(l) -1.89 2.23 2.45"}}, "run_times": ["a search for a fragment's layers with the learned potential PET-MAD (140 atoms): 3,608 s on 16 vCPUs (AMD EPYC).", "anneals by molecular dynamics, and relaxations with a learned potential, and not DFT (116 atoms): 127 s on one shared H100.", "relaxations with a learned potential, and not DFT (116 atoms): 1 s on one shared H100.", "rev-vdW-DF2 relaxation of a slab in our DFT code, 5 runs (116 atoms): 62 to 252 s each on 16 vCPUs (AMD EPYC, Intel Xeon).", "rev-vdW-DF2 single point on a slab in our DFT code, with a search for lower electronic states, 3 runs (116 to 120 atoms): 18 to 520 s each on 16 vCPUs (AMD EPYC, Intel Xeon).", "a search for a fragment's poses with the learned potential PET-MAD (88 atoms): 96 s on 16 vCPUs (Intel Xeon).", "a search for a step's saddles with the learned potential PET-MAD, 2 runs (88 to 120 atoms): 902 to 4,426 s each on 16 vCPUs (AMD EPYC, Intel Xeon).", "a search for a fragment's poses among spectators with the learned potential PET-MAD (120 atoms): 636 s on 16 vCPUs (AMD EPYC).", "rev-vdW-DF2 search for a saddle and its ends in our DFT code, with the learned potential PET-MAD choosing the steps (120 atoms): 2,148 s on 16 vCPUs (Intel Xeon).", "r²SCAN+rVV10 single point on a slab in our DFT code, with a search for lower electronic states, 2 runs (116 to 120 atoms): 138 to 188 s each on 16 vCPUs (AMD EPYC).", "optB88-vdW single point on a slab in our DFT code, with a search for lower electronic states, 2 runs (116 to 120 atoms): 53 to 157 s each on 16 vCPUs (AMD EPYC, Intel Xeon).", "RPBE single point on a slab in our DFT code, with a search for lower electronic states, 2 runs (116 to 120 atoms): 30 to 50 s each on 16 vCPUs (AMD EPYC).", "rev-vdW-DF2 force constants of an adsorbate by finite differences in our DFT code (120 atoms): 871 s on 16 vCPUs (Intel Xeon)."]}